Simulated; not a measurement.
{"formula": "Y2Cu2In3", "space_group": "C2/m", "property": "orbital make-up of the electronic states", "method": {"name": "r²SCAN, with Löwdin's projections of the states", "program": "our DFT code", "known_error": "In our tests on 61 crystals, our DFT code and VASP agreed within 0.05 eV on a centre and 1 point on a share nine times in ten, but another choice of orbitals often changes a share by 10 to 60% of itself, and typically moves a centre by 0.1 eV, or by 0.3 for an early metal's d and 0.7 for a metal's p."}, "notes": ["Our DFT code projects the states on free atoms' orbitals, made orthogonal by Löwdin's method, and our own script averages over energy, so counts and shares are approximate.", "A shell's centre is the mean energy of the middle 80% of its filled states, over all its element's atoms, and its marks are the means around their 10% and 90% points. Its count includes its share of the bonds, so a formally empty shell has one too.", "Energies are from the Fermi level, and states are counted down to −12 eV, or −17 for Y 4d, In 5s and In 5p. A shell may have gaps between its marks, so its centre is a mean and needn't be a level. Weight in a distant band can pull a mark far out, and the centre too.", "Densities of states are of both spins, and are converged to about 5%, except beside narrow peaks and in dips. Those at the Fermi level are averaged over about 0.1 eV, so beside a steep edge they take in its tail.", "The rest of the states lies in shells that aren't named, such as most elements' outer s, or in no orbital, as between the atoms. Most metals' empty p shells aren't projected on, so their neighbours' counts and shares take in part of that weight.", "The d shell of Y is wide enough to take in part of the neighbours' states, so its weight in the filled states and at the Fermi level can be too high.", "These states are calculated without spin–orbit coupling, which would split In 5p."], "structure": {"cell": {"a": 10.661, "b": 4.25, "c": 7.308, "beta": 115.32}, "sites": [["Y", "4i", 0.3546, 0, 0.2081], ["Cu", "4i", 0.3504, 0, 0.7908], ["In", "2a", 0, 0, 0], ["In", "4i", 0.1244, 0, 0.446]], "relaxed_in": "r²SCAN", "starting_structure": "a calculated one from the Alexandria database"}, "values": {"filled_shells": {"Y 4d": {"electrons_per_atom": 2.1, "centre_eV": -1.93, "lower_mark_eV": -5.7, "upper_mark_eV": -0.3}, "Cu 3d": {"electrons_per_atom": 9.7, "centre_eV": -3.35, "lower_mark_eV": -3.8, "upper_mark_eV": -2.7}, "In 5s": {"electrons_per_atom": 1.1, "centre_eV": -6.08, "lower_mark_eV": -8.6, "upper_mark_eV": -2.0}, "In 5p": {"electrons_per_atom": 2.4, "centre_eV": -2.89, "lower_mark_eV": -6.7, "upper_mark_eV": -0.6}}, "states_at_the_fermi_level_per_eV_per_atom": 0.35, "mean_states_per_eV_per_atom_in_ranges_from_the_fermi_level": {"−1.5 to 0 eV": 0.54, "−0.3 to 0 eV": 0.39, "0 to 0.3 eV": 0.44, "0 to 1.5 eV": 0.48}, "shares_at_the_fermi_level_percent": {"Y 4d": 49, "In 5p": 31, "Cu 3d": 6, "In 5s": 4, "the rest": 9}, "states_at_the_fermi_level_per_eV_per_atom_of_its_element": {"Y 4d": 0.61, "Cu 3d": 0.075, "In 5s": 0.034, "In 5p": 0.26}}, "ground_state": {"method": "r²SCAN", "program": "our DFT code", "energy_above_hull_meV_per_atom": 64, "magnetic_order": "none"}, "notes_on_the_results": {"notes": ["Within 1.5 eV of the Fermi level the density of states, per eV and atom and averaged over about 0.1 eV, is highest (0.72) at +0.70 eV. It stays above half of that from +0.03 to +1.08 eV. Within 1.5 eV of the Fermi level it is lowest (0.32) at +1.20 eV."]}, "run_times": {"this_property": ["Our DFT code, r²SCAN single point with density of states (7 atoms, 10×10×10 k-mesh, 18×18×18 k-mesh for the density of states): 80 s on 16 vCPUs (AMD EPYC)."]}}